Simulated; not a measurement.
{"material": "ZrGe on 4H-SiC(0001)", "family": "contacts to silicon carbide", "design": {"semiconductor": "4H-SiC", "face": "(0001)", "contact": "ZrGe"}, "name": "ZrGe on 4H-SiC(0001)", "semiconductor": "4H-SiC", "semiconductor_face": "(0001)", "contact": "ZrGe", "contact_structure": "FeB type", "contact_space_group": "Pnma", "spin": "none, so any magnetic order is left out", "terminating_element": null, "segregated_element": null, "method": "Periodic cells of alternating semiconductor and contact, each with two interfaces and its own orientation of the contact, which takes the strain. The learned potential PET-MAD chose each cell's endings and arrangement. Our DFT code then relaxed all but the semiconductor's middle in r²SCAN (PAW, 480 eV). A barrier joins r²SCAN's Fermi level to the bulk's HSE06 band edges through the electrostatic potential in that middle, with spin–orbit coupling in the valence edge. It is the named face's, and the interface energy is the mean of that face's and the opposite one's. The interface energy is against the bulk semiconductor and the strained contact, whose strain energy is the learned potential's, at the chemical potentials given, and against the pure element for any added atoms. A relaxation has settled once its forces are under 0.12 eV/Å and the next step promises under 0.03 eV, or once they are under 0.35 eV/Å and two steps have gained under 0.03 eV.", "check_against_measurements": {"summary": "This method failed its comparison with measurements on such contacts. Against 8 published barriers of cleanly laid or reacted contacts on bare 6H-SiC, it was 0.39 eV off (root mean square), and 0.18 eV too high on average. Seven more, on oxygen-covered 3C-SiC, were 0.71 eV too low. Over all 15, the difference between two contacts was 0.51 eV off, which is worse than the 0.41 eV of predicting none, and had the right sign in only 12 of 23 pairs that differ by 0.2 eV or more. Most compounds, and interface energies, are unchecked. The calculated gaps are 0.11 to 0.14 eV under the measured ones in Hara's thesis (Kyoto University). So these values are this method's, and aren't known to be a real contact's.", "properties": {}}, "notes": ["on this polar face the barrier is rough, as the potential's slope in the semiconductor's middle is followed in a straight line to the face", "every interface is clean and at 0 K; the search lets the outer 3 to 4 Å of each crystal mix, which for a reactive metal can take up most or all of the contact, as that may be only 11 Å thick", "the search is short and can miss the lowest arrangement, and the barriers have no image lowering or band bending", "the k-mesh is shifted to leave out the zone's centre, so states at a band's very edge aren't sampled; a negative barrier means that the Fermi level lies in the band, and its size is rough", "VASP supplied the band edges' small steps from the k-mesh to the true extrema, and the spin–orbit shift", "the search could add or remove outer atoms, so the element that meets the contact needn't be the one that usually ends this face"], "electron_barrier_eV": 1.19, "hole_barrier_eV": 1.94, "hse06_band_gap_eV": 3.14, "interface_energy_J_per_m2": 2.03, "values_are": "means over the cells", "cells_without_a_result": 0, "barrier_standard_error_eV": 0.19, "barrier_standard_error_is": "from the 0.27 eV by which such a contact's cells usually scatter", "chemical_potentials_against_the_elements_eV": {"Si": -0.36, "C": -0.36, "Zr": -0.88, "Ge": -0.88}, "cells": [{"contact_face": "(100)", "contact_strains_percent": [4.8, -1.5], "area_angstrom2": 65.5, "formula": "C72Ge24Si73Zr30", "electron_barrier_eV": 1.16, "hole_barrier_eV": 1.97, "interface_energy_J_per_m2": 1.78, "rough_electron_barrier_at_the_opposite_face_eV": 1.15, "k_mesh": [6, 2, 1], "largest_force_eV_per_angstrom": 0.033, "relaxation_settled": true, "thickest_mixed_layer_angstrom": 0.0, "contact_atoms": 54, "contact_atoms_over_3.6_angstrom_from_the_semiconductors": 41, "structure_from_the_learned_potential": {"lattice_angstrom": [[0.0, 5.327, 0.0], [-12.303, 0.0, 0.0], [2.572, 1.839, 39.085]], "species": ["Ge", "Ge", "Ge", "Ge", "Ge", "Ge", "Zr", "Zr", "Zr", "Zr", "Zr", "Zr", "C", "C", "C", "C", "C", "C", "C", "C", "Si", "Si", "Si", "Si", "Si", "Si", "Si", "Si", "C", "C", "C", "C", "C", "C", "C", "C", "Si", "Si", "Si", "Si", "Si", "Si", "Si", "Si", "C", "C", "C", "C", "C", "C", "C", "C", "Si", "Si", "Si", "Si", "Si", "Si", "Si", "Si", "C", "C", "C", "C", "C", "C", "C", "C", "Si", "Si", "Si", "Si", "Si", "Si", "Si", "Si", "C", "C", "C", "C", "C", "C", "C", "C", "Si", "Si", "Si", "Si", "Si", "Si", "Si", "Si", "C", "C", "C", "C", "C", "C", "C", "C", "Si", "Si", "Si", "Si", "Si", "Si", "Si", "Si", "C", "C", "C", "C", "C", "C", "C", "C", "Si", "Si", "Si", "Si", "Si", "Si", "Si", "Si", "C", "C", "C", "C", "C", "C", "C", "C", "Si", "Si", "Si", "Si", "Si", "Si", "Si", "Si", "C", "C", "C", "C", "C", "C", "C", "C", "Si", "Si", "Si", "Si", "Si", "Si", "Si", "Si", "Si", "Zr", "Zr", "Zr", "Zr", "Zr", "Zr", "Ge", "Ge", "Ge", "Ge", "Ge", "Ge", "Zr", "Zr", "Zr", "Zr", "Zr", "Zr", "Ge", "Ge", "Ge", "Ge", "Ge", "Ge", "Zr", "Zr", "Zr", "Zr", "Zr", "Zr", "Ge", "Ge", "Ge", "Ge", "Ge", "Ge", "Zr", "Zr", "Zr", "Zr", "Zr", "Zr"], "cartesian_positions_angstrom": [[-10.355, 4.644, -14.352], [-1.95, 4.647, -14.347], [-6.154, 4.487, -13.944], [-12.304, 1.186, -13.993], [-3.976, 1.152, -13.672], [-8.334, 1.155, -13.684], [0.0, 3.579, -12.475], [-3.751, 3.72, -12.452], [-8.556, 3.72, -12.454], [-6.16, 1.395, -12.124], [-10.561, 0.892, -12.029], [-1.742, 0.894, -12.024], [-12.306, 5.279, -10.505], [-10.754, 2.64, -10.485], [-1.556, 2.639, -10.482], [-7.628, 2.72, -10.419], [-4.68, 2.719, -10.418], [-9.212, 5.28, -10.422], [-3.094, 5.279, -10.42], [-6.153, 0.121, -10.274], [-9.143, 1.788, -9.802], [-3.165, 1.786, -9.801], [-12.304, 1.757, -9.808], [-1.556, 4.377, -9.792], [-10.751, 4.378, -9.794], [-7.648, 4.494, -9.749], [-4.659, 4.494, -9.748], [-6.154, 1.878, -9.593], [-3.079, 1.77, -7.905], [-12.304, 1.754, -7.917], [-9.227, 1.77, -7.905], [-1.532, 4.42, -7.901], [-10.773, 4.42, -7.902], [-7.693, 4.446, -7.852], [-4.613, 4.446, -7.852], [-6.153, 1.808, -7.764], [-1.541, 0.872, -7.273], [-10.764, 0.872, -7.273], [-9.229, 3.547, -7.25], [-12.303, 3.534, -7.26], [-3.076, 3.546, -7.25], [-7.702, 0.889, -7.215], [-4.603, 0.889, -7.215], [-6.152, 3.587, -7.189], [-12.303, 3.542, -5.368], [-1.537, 0.882, -5.373], [-9.231, 3.548, -5.357], [-10.766, 0.882, -5.373], [-6.152, 3.566, -5.317], [-7.697, 0.891, -5.335], [-3.072, 3.548, -5.357], [-4.606, 0.891, -5.335], [-10.769, 4.435, -4.73], [-12.303, 1.769, -4.733], [-7.697, 4.442, -4.714], [-9.236, 1.775, -4.723], [-4.606, 4.442, -4.714], [-6.152, 1.78, -4.717], [-1.535, 4.435, -4.73], [-3.068, 1.775, -4.722], [-10.765, 4.44, -2.836], [-12.303, 1.776, -2.836], [-7.69, 4.44, -2.836], [-9.227, 1.776, -2.836], [-4.614, 4.44, -2.836], [-6.152, 1.776, -2.836], [-1.538, 4.44, -2.836], [-3.076, 1.776, -2.836], [-9.227, 5.327, -2.205], [-10.765, 2.664, -2.205], [-6.152, 5.327, -2.205], [-7.69, 2.664, -2.205], [-3.076, 5.327, -2.205], [-4.614, 2.664, -2.205], [0.0, 0.0, -2.205], [-1.538, 2.664, -2.205], [-9.227, 5.327, -0.312], [-10.765, 2.664, -0.312], [-6.152, 5.327, -0.312], [-7.69, 2.664, -0.312], [-3.076, 5.327, -0.312], [-4.614, 2.664, -0.312], [0.0, 0.0, -0.312], [-1.538, 2.664, -0.312], [-10.765, 4.44, 0.312], [-12.303, 1.776, 0.312], [-7.69, 4.44, 0.312], [-9.227, 1.776, 0.312], [-4.614, 4.44, 0.312], [-6.152, 1.776, 0.312], [-1.538, 4.44, 0.312], [-3.076, 1.776, 0.312], [-10.765, 4.44, 2.199], [-12.303, 1.776, 2.199], [-7.69, 4.44, 2.199], [-9.227, 1.776, 2.199], [-4.614, 4.44, 2.199], [-6.152, 1.776, 2.199], [-1.538, 4.44, 2.199], [-3.076, 1.776, 2.199], [-12.303, 3.552, 2.83], [-1.538, 0.888, 2.83], [-9.227, 3.552, 2.83], [-10.765, 0.888, 2.83], [-6.152, 3.552, 2.83], [-7.69, 0.888, 2.83], [-3.076, 3.552, 2.83], [-4.614, 0.888, 2.83], [-12.293, 3.56, 4.719], [-1.537, 0.898, 4.71], [-9.218, 3.548, 4.746], [-10.752, 0.889, 4.728], [-6.159, 3.549, 4.746], [-7.688, 0.882, 4.748], [-3.084, 3.559, 4.719], [-4.626, 0.888, 4.728], [-10.752, 4.442, 5.352], [-12.293, 1.78, 5.318], [-7.689, 4.44, 5.389], [-9.219, 1.772, 5.373], [-4.626, 4.443, 5.352], [-6.158, 1.772, 5.374], [-1.538, 4.447, 5.313], [-3.085, 1.779, 5.318], [-1.537, 4.448, 7.187], [-3.086, 1.777, 7.195], [-12.292, 1.778, 7.194], [-4.629, 4.443, 7.254], [-10.748, 4.442, 7.253], [-6.157, 1.774, 7.29], [-9.22, 1.773, 7.29], [-7.688, 4.448, 7.32], [-1.538, 2.659, 7.773], [-12.301, 5.333, 7.808], [-3.076, 5.332, 7.812], [-4.604, 2.664, 7.861], [-10.774, 2.663, 7.861], [-7.689, 2.668, 7.932], [-6.143, 0.008, 7.953], [-9.234, 0.007, 7.952], [-1.54, 2.624, 9.632], [-0.011, 5.313, 9.693], [-3.064, 5.312, 9.702], [-4.579, 2.651, 9.762], [-10.805, 2.65, 9.763], [-7.691, 2.682, 9.862], [-6.128, 0.02, 9.904], [-9.253, 0.021, 9.904], [-1.534, 4.388, 10.196], [-0.05, 1.743, 10.356], [-3.03, 1.746, 10.356], [-10.852, 4.397, 10.418], [-4.528, 4.394, 10.422], [-6.11, 1.853, 10.5], [-9.272, 1.854, 10.5], [-7.689, 4.447, 10.507], [-1.532, 3.126, 12.339], [-9.485, 0.045, 12.485], [-5.89, 0.047, 12.488], [-1.549, 0.412, 12.587], [-11.267, 2.791, 12.924], [-4.093, 2.796, 12.941], [-7.686, 2.738, 12.914], [-11.626, 0.291, 14.194], [-3.753, 0.292, 14.206], [-7.691, 0.327, 14.431], [-1.54, 3.847, 14.726], [-9.597, 3.837, 14.87], [-5.783, 3.834, 14.871], [-1.53, 1.281, 15.7], [-5.648, 1.331, 15.883], [-9.736, 1.333, 15.884], [-11.771, 3.989, 16.709], [-3.613, 3.99, 16.714], [-7.686, 3.988, 16.882], [-11.827, 1.22, 17.703], [-3.55, 1.227, 17.687], [-7.682, 1.243, 17.795], [-1.544, 2.87, 18.302], [-5.602, 2.879, 18.41], [-9.768, 2.889, 18.407], [-1.564, 0.083, 19.283], [-5.583, 0.113, 19.323], [-9.764, 0.126, 19.317], [-11.838, 2.778, 20.268], [-3.552, 2.746, 20.296], [-7.672, 2.791, 20.304], [-11.855, 0.23, 21.212], [-3.57, 0.205, 21.277], [-7.633, 0.232, 21.214], [-1.559, 3.869, 21.873], [-5.59, 3.865, 21.869], [-9.752, 3.902, 21.814], [-1.591, 1.322, 22.945], [-5.573, 1.316, 22.945], [-9.741, 1.306, 22.734], [-11.819, 3.995, 23.714], [-3.574, 3.95, 23.808], [-7.653, 3.994, 23.705]]}, "structure_relaxed_in_r2scan": {"lattice_angstrom": [[0.0, 5.327, 0.0], [-12.303, 0.0, 0.0], [2.561, 1.783, 39.123]], "species": ["Ge", "Ge", "Ge", "Ge", "Ge", "Ge", "Zr", "Zr", "Zr", "Zr", "Zr", "Zr", "C", "C", "C", "C", "C", "C", "C", "C", "Si", "Si", "Si", "Si", "Si", "Si", "Si", "Si", "C", "C", "C", "C", "C", "C", "C", "C", "Si", "Si", "Si", "Si", "Si", "Si", "Si", "Si", "C", "C", "C", "C", "C", "C", "C", "C", "Si", "Si", "Si", "Si", "Si", "Si", "Si", "Si", "C", "C", "C", "C", "C", "C", "C", "C", "Si", "Si", "Si", "Si", "Si", "Si", "Si", "Si", "C", "C", "C", "C", "C", "C", "C", "C", "Si", "Si", "Si", "Si", "Si", "Si", "Si", "Si", "C", "C", "C", "C", "C", "C", "C", "C", "Si", "Si", "Si", "Si", "Si", "Si", "Si", "Si", "C", "C", "C", "C", "C", "C", "C", "C", "Si", "Si", "Si", "Si", "Si", "Si", "Si", "Si", "C", "C", "C", "C", "C", "C", "C", "C", "Si", "Si", "Si", "Si", "Si", "Si", "Si", "Si", "C", "C", "C", "C", "C", "C", "C", "C", "Si", "Si", "Si", "Si", "Si", "Si", "Si", "Si", "Si", "Zr", "Zr", "Zr", "Zr", "Zr", "Zr", "Ge", "Ge", "Ge", "Ge", "Ge", "Ge", "Zr", "Zr", "Zr", "Zr", "Zr", "Zr", "Ge", "Ge", "Ge", "Ge", "Ge", "Ge", "Zr", "Zr", "Zr", "Zr", "Zr", "Zr", "Ge", "Ge", "Ge", "Ge", "Ge", "Ge", "Zr", "Zr", "Zr", "Zr", "Zr", "Zr"], "cartesian_positions_angstrom": [[-10.306, 4.66, -14.345], [-1.989, 4.66, -14.344], [-6.145, 4.678, -14.138], [-12.301, 1.143, -13.969], [-3.994, 1.266, -13.718], [-8.299, 1.264, -13.714], [0.002, 3.634, -12.488], [-3.947, 3.881, -12.521], [-8.346, 3.88, -12.522], [-6.143, 1.503, -12.132], [-10.535, 0.935, -12.013], [-1.768, 0.938, -12.015], [-12.302, 5.311, -10.498], [-10.763, 2.655, -10.457], [-1.538, 2.656, -10.456], [-7.629, 2.717, -10.43], [-4.674, 2.716, -10.43], [-9.202, 5.299, -10.417], [-3.1, 5.3, -10.417], [-6.151, 0.102, -10.297], [-9.14, 1.807, -9.797], [-3.161, 1.808, -9.798], [-12.302, 1.779, -9.798], [-1.558, 4.4, -9.804], [-10.743, 4.398, -9.803], [-7.642, 4.486, -9.752], [-4.66, 4.487, -9.753], [-6.152, 1.857, -9.616], [-3.08, 1.777, -7.897], [-12.303, 1.759, -7.9], [-9.223, 1.777, -7.896], [-1.53, 4.43, -7.902], [-10.773, 4.43, -7.901], [-7.69, 4.448, -7.852], [-4.612, 4.447, -7.852], [-6.151, 1.807, -7.781], [-1.54, 0.88, -7.27], [-10.762, 0.879, -7.27], [-9.229, 3.554, -7.253], [-12.303, 3.542, -7.263], [-3.073, 3.554, -7.253], [-7.698, 0.89, -7.222], [-4.604, 0.89, -7.222], [-6.151, 3.584, -7.199], [-12.303, 3.546, -5.362], [-1.538, 0.884, -5.365], [-9.231, 3.551, -5.353], [-10.765, 0.884, -5.365], [-6.151, 3.566, -5.32], [-7.695, 0.893, -5.335], [-3.072, 3.551, -5.354], [-4.608, 0.893, -5.336], [-10.768, 4.438, -4.731], [-12.303, 1.772, -4.734], [-7.695, 4.444, -4.717], [-9.233, 1.778, -4.724], [-4.607, 4.444, -4.717], [-6.151, 1.782, -4.719], [-1.535, 4.438, -4.731], [-3.07, 1.777, -4.725], [-10.765, 4.44, -2.836], [-12.303, 1.776, -2.836], [-7.69, 4.44, -2.836], [-9.227, 1.776, -2.836], [-4.614, 4.44, -2.836], [-6.152, 1.776, -2.836], [-1.538, 4.44, -2.836], [-3.076, 1.776, -2.836], [-9.227, 5.327, -2.205], [-10.765, 2.664, -2.205], [-6.152, 5.327, -2.205], [-7.69, 2.664, -2.205], [-3.076, 5.327, -2.205], [-4.614, 2.664, -2.205], [0.0, 0.0, -2.205], [-1.538, 2.664, -2.205], [-9.227, 5.327, -0.312], [-10.765, 2.664, -0.312], [-6.152, 5.327, -0.312], [-7.69, 2.664, -0.312], [-3.076, 5.327, -0.312], [-4.614, 2.664, -0.312], [0.0, 0.0, -0.312], [-1.538, 2.664, -0.312], [-10.765, 4.44, 0.312], [-12.303, 1.776, 0.312], [-7.69, 4.44, 0.312], [-9.227, 1.776, 0.312], [-4.614, 4.44, 0.312], [-6.152, 1.776, 0.312], [-1.538, 4.44, 0.312], [-3.076, 1.776, 0.312], [-10.765, 4.44, 2.199], [-12.303, 1.776, 2.199], [-7.69, 4.44, 2.199], [-9.227, 1.776, 2.199], [-4.614, 4.44, 2.199], [-6.152, 1.776, 2.199], [-1.538, 4.44, 2.199], [-3.076, 1.776, 2.199], [-12.303, 3.552, 2.83], [-1.538, 0.888, 2.83], [-9.227, 3.552, 2.83], [-10.765, 0.888, 2.83], [-6.152, 3.552, 2.83], [-7.69, 0.888, 2.83], [-3.076, 3.552, 2.83], [-4.614, 0.888, 2.83], [-12.295, 3.554, 4.718], [-1.538, 0.89, 4.71], [-9.218, 3.549, 4.738], [-10.757, 0.888, 4.722], [-6.161, 3.549, 4.737], [-7.689, 0.884, 4.734], [-3.084, 3.554, 4.718], [-4.623, 0.888, 4.722], [-10.752, 4.442, 5.35], [-12.299, 1.775, 5.328], [-7.69, 4.446, 5.384], [-9.221, 1.771, 5.366], [-4.626, 4.442, 5.35], [-6.157, 1.771, 5.366], [-1.538, 4.439, 5.325], [-3.08, 1.775, 5.328], [-1.538, 4.435, 7.198], [-3.078, 1.771, 7.202], [-12.301, 1.772, 7.202], [-4.632, 4.443, 7.239], [-10.747, 4.442, 7.239], [-6.158, 1.774, 7.269], [-9.221, 1.774, 7.269], [-7.69, 4.456, 7.309], [-1.538, 2.651, 7.82], [-12.299, 5.322, 7.82], [-3.079, 5.322, 7.821], [-4.605, 2.66, 7.848], [-10.774, 2.66, 7.849], [-7.69, 2.674, 7.911], [-6.142, 0.013, 7.948], [-9.237, 0.013, 7.949], [-1.538, 2.621, 9.691], [0.0, 5.295, 9.694], [-3.076, 5.296, 9.695], [-4.593, 2.638, 9.722], [-10.786, 2.638, 9.723], [-7.689, 2.696, 9.81], [-6.121, 0.024, 9.903], [-9.257, 0.024, 9.904], [-1.538, 4.408, 10.264], [-0.007, 1.723, 10.404], [-3.071, 1.724, 10.405], [-10.851, 4.361, 10.412], [-4.528, 4.36, 10.411], [-6.13, 1.88, 10.5], [-9.25, 1.88, 10.502], [-7.689, 4.447, 10.51], [-1.534, 3.195, 12.433], [-9.508, 0.07, 12.463], [-5.866, 0.074, 12.464], [-1.534, 0.491, 12.664], [-11.326, 2.838, 13.038], [-4.045, 2.841, 13.041], [-7.691, 2.784, 13.07], [-11.597, 0.285, 14.254], [-3.776, 0.288, 14.253], [-7.688, 0.274, 14.402], [-1.538, 3.884, 14.792], [-9.608, 3.862, 14.92], [-5.77, 3.864, 14.916], [-1.538, 1.297, 15.755], [-5.674, 1.344, 15.915], [-9.699, 1.34, 15.914], [-11.763, 3.993, 16.734], [-3.618, 4.002, 16.734], [-7.687, 4.006, 16.901], [-11.812, 1.231, 17.729], [-3.566, 1.244, 17.727], [-7.685, 1.255, 17.828], [-1.545, 2.927, 18.341], [-5.607, 2.914, 18.419], [-9.763, 2.908, 18.424], [-1.553, 0.153, 19.33], [-5.601, 0.156, 19.367], [-9.755, 0.151, 19.362], [-11.827, 2.804, 20.278], [-3.568, 2.821, 20.297], [-7.67, 2.817, 20.312], [-11.835, 0.246, 21.25], [-3.575, 0.269, 21.299], [-7.648, 0.252, 21.257], [-1.548, 3.916, 21.877], [-5.616, 3.913, 21.884], [-9.749, 3.884, 21.834], [-1.56, 1.357, 22.935], [-5.603, 1.355, 22.942], [-9.74, 1.294, 22.786], [-11.795, 3.96, 23.729], [-3.585, 3.982, 23.798], [-7.684, 3.959, 23.734]]}}, {"contact_face": "(001)", "contact_strains_percent": [4.0, -0.8], "area_angstrom2": 57.4, "formula": "C63Ge22Si63Zr25", "electron_barrier_eV": 1.22, "hole_barrier_eV": 1.92, "interface_energy_J_per_m2": 2.28, "rough_electron_barrier_at_the_opposite_face_eV": 1.47, "k_mesh": [4, 4, 1], "largest_force_eV_per_angstrom": 0.091, "relaxation_settled": true, "thickest_mixed_layer_angstrom": 0.0, "contact_atoms": 47, "contact_atoms_over_3.6_angstrom_from_the_semiconductors": 33, "structure_from_the_learned_potential": {"lattice_angstrom": [[-1.538, 7.991, 0.0], [-6.152, -5.327, 0.0], [-0.692, 0.471, 39.056]], "species": ["Ge", "Zr", "Zr", "Ge", "Ge", "Ge", "Zr", "Zr", "Zr", "Zr", "Zr", "C", "C", "C", "C", "C", "C", "C", "Si", "Si", "Si", "Si", "Si", "Si", "Si", "C", "C", "C", "C", "C", "C", "C", "Si", "Si", "Si", "Si", "Si", "Si", "Si", "C", "C", "C", "C", "C", "C", "C", "Si", "Si", "Si", "Si", "Si", "Si", "Si", "C", "C", "C", "C", "C", "C", "C", "Si", "Si", "Si", "Si", "Si", "Si", "Si", "C", "C", "C", "C", "C", "C", "C", "Si", "Si", "Si", "Si", "Si", "Si", "Si", "C", "C", "C", "C", "C", "C", "C", "Si", "Si", "Si", "Si", "Si", "Si", "Si", "C", "C", "C", "C", "C", "C", "C", "Si", "Si", "Si", "Si", "Si", "Si", "Si", "C", "C", "C", "C", "C", "C", "C", "Si", "Si", "Si", "Si", "Si", "Si", "Si", "C", "C", "C", "C", "C", "C", "C", "Si", "Si", "Si", "Si", "Si", "Si", "Si", "Zr", "Zr", "Ge", "Ge", "Ge", "Ge", "Zr", "Zr", "Zr", "Zr", "Ge", "Ge", "Ge", "Ge", "Zr", "Zr", "Zr", "Zr", "Ge", "Ge", "Ge", "Ge", "Zr", "Zr", "Zr", "Zr", "Ge", "Ge", "Ge", "Ge", "Zr", "Zr", "Zr", "Zr", "Ge", "Ge"], "cartesian_positions_angstrom": [[-1.834, 6.468, -14.85], [-5.708, -0.454, -14.828], [-6.526, 3.372, -14.66], [-0.977, 2.425, -14.622], [-3.256, -0.999, -13.159], [-2.565, 3.255, -12.958], [-4.849, 4.409, -12.292], [-1.804, 5.948, -12.227], [-4.605, 1.202, -12.259], [-1.408, 0.855, -12.175], [-6.02, -1.826, -12.09], [-6.147, 0.019, -10.518], [-4.64, 2.707, -10.408], [-3.078, 0.122, -10.42], [-1.612, 7.92, -10.424], [-3.13, 5.286, -10.406], [-4.578, -2.676, -10.386], [-1.427, 2.603, -10.362], [-6.193, 1.794, -9.812], [-4.56, -0.856, -9.814], [-1.546, 4.393, -9.804], [-1.619, -0.904, -9.775], [-3.048, 1.85, -9.761], [-6.092, -3.622, -9.737], [-4.615, 4.435, -9.658], [-4.617, -0.879, -7.907], [-6.16, 1.766, -7.902], [-1.531, 4.437, -7.902], [-1.563, -0.892, -7.876], [-3.073, 1.798, -7.864], [-6.133, -3.58, -7.85], [-4.616, 4.436, -7.81], [-4.616, 0.894, -7.26], [-1.545, 6.213, -7.264], [-6.145, -1.782, -7.263], [-1.542, 0.885, -7.243], [-3.089, -1.767, -7.228], [-3.062, 3.555, -7.222], [-6.152, 3.528, -7.218], [-1.539, 0.886, -5.349], [-3.069, 3.554, -5.339], [-6.149, -1.776, -5.363], [-1.54, 6.214, -5.363], [-3.081, -1.772, -5.343], [-4.615, 0.888, -5.361], [-6.15, 3.542, -5.336], [-6.152, -3.553, -4.726], [-1.532, 4.441, -4.725], [-4.617, -0.885, -4.725], [-6.153, 1.769, -4.723], [-1.537, -0.889, -4.725], [-3.076, 1.774, -4.725], [-4.613, 4.439, -4.72], [-6.152, -3.552, -2.836], [-1.538, 4.44, -2.836], [-4.614, -0.888, -2.836], [-6.152, 1.776, -2.836], [-1.538, -0.888, -2.836], [-3.076, 1.776, -2.836], [-4.614, 4.44, -2.836], [-4.614, -2.664, -2.205], [-6.152, 0.0, -2.205], [-3.076, 0.0, -2.205], [-4.614, 2.664, -2.205], [0.0, 0.0, -2.205], [-1.538, 2.664, -2.205], [-3.076, 5.327, -2.205], [-4.614, -2.664, -0.312], [-6.152, 0.0, -0.312], [-3.076, 0.0, -0.312], [-4.614, 2.664, -0.312], [0.0, 0.0, -0.312], [-1.538, 2.664, -0.312], [-3.076, 5.327, -0.312], [-6.152, -3.552, 0.312], [-1.538, 4.44, 0.312], [-4.614, -0.888, 0.312], [-6.152, 1.776, 0.312], [-1.538, -0.888, 0.312], [-3.076, 1.776, 0.312], [-4.614, 4.44, 0.312], [-6.152, -3.552, 2.199], [-1.538, 4.44, 2.199], [-4.614, -0.888, 2.199], [-6.152, 1.776, 2.199], [-1.538, -0.888, 2.199], [-3.076, 1.776, 2.199], [-4.614, 4.44, 2.199], [-1.538, 0.888, 2.83], [-3.076, 3.552, 2.83], [-6.152, -1.776, 2.83], [-1.538, 6.215, 2.83], [-3.076, -1.776, 2.83], [-4.614, 0.888, 2.83], [-6.152, 3.552, 2.83], [-1.534, 0.882, 4.725], [-3.071, 3.551, 4.729], [-6.151, -1.773, 4.737], [-1.545, 6.214, 4.73], [-3.075, -1.767, 4.729], [-4.613, 0.892, 4.729], [-6.151, 3.554, 4.726], [-6.154, -3.555, 5.345], [-1.54, 4.441, 5.359], [-4.612, -0.879, 5.354], [-6.161, 1.774, 5.338], [-1.54, -0.888, 5.364], [-3.064, 1.771, 5.344], [-4.609, 4.449, 5.334], [-4.609, 4.453, 7.219], [-6.167, 1.77, 7.225], [-6.156, -3.561, 7.231], [-3.052, 1.772, 7.236], [-4.611, -0.874, 7.258], [-1.541, 4.444, 7.265], [-1.539, -0.89, 7.283], [-4.614, 2.66, 7.776], [-4.629, -2.669, 7.836], [-6.157, 0.006, 7.88], [-3.069, 0.012, 7.896], [-1.515, 2.669, 7.89], [-7.685, 2.668, 7.896], [-3.079, 5.322, 7.903], [-4.612, 2.661, 9.608], [-4.658, -2.686, 9.703], [-6.145, 0.005, 9.811], [-1.488, 2.684, 9.799], [-7.666, 2.654, 9.823], [-3.067, 0.023, 9.85], [-3.08, 5.323, 9.857], [-4.693, 4.388, 10.279], [-3.09, 1.886, 10.339], [-4.612, -0.929, 10.355], [-6.085, 1.796, 10.367], [-1.511, -0.881, 10.462], [-1.517, 4.436, 10.504], [-6.131, -3.567, 10.554], [-3.5, 4.803, 12.548], [-2.948, 0.488, 12.57], [-5.246, 2.265, 12.578], [-4.459, -1.747, 12.636], [-2.287, 7.067, 13.262], [-1.715, 2.873, 13.449], [-5.611, -3.936, 13.643], [-6.425, -0.076, 13.696], [-4.247, 2.462, 15.131], [-3.42, -1.494, 15.188], [-1.933, 0.86, 15.292], [-2.715, 4.835, 15.314], [-4.656, -3.816, 16.245], [-5.433, 0.168, 16.26], [-1.539, 7.136, 16.394], [-0.771, 3.144, 16.404], [-3.665, 4.648, 17.883], [-2.902, 0.671, 17.877], [-5.166, 2.299, 17.954], [-4.378, -1.698, 17.983], [-2.479, 6.961, 18.956], [-1.696, 2.962, 18.985], [-5.587, -3.999, 19.07], [-6.356, -0.004, 19.061], [-4.235, 2.485, 20.546], [-3.457, -1.529, 20.585], [-2.718, 4.825, 20.688], [-1.984, 0.853, 20.696], [-4.628, -3.829, 21.668], [-5.396, 0.195, 21.619], [-1.521, 7.163, 21.71], [-0.731, 3.143, 21.815], [-3.668, 4.643, 23.31], [-2.987, 0.63, 23.293], [-5.122, 2.333, 23.559], [-4.357, -1.818, 23.641]]}, "structure_relaxed_in_r2scan": {"lattice_angstrom": [[-1.538, 7.991, 0.0], [-6.152, -5.327, 0.0], [-0.755, 0.497, 39.065]], "species": ["Ge", "Zr", "Zr", "Ge", "Ge", "Ge", "Zr", "Zr", "Zr", "Zr", "Zr", "C", "C", "C", "C", "C", "C", "C", "Si", "Si", "Si", "Si", "Si", "Si", "Si", "C", "C", "C", "C", "C", "C", "C", "Si", "Si", "Si", "Si", "Si", "Si", "Si", "C", "C", "C", "C", "C", "C", "C", "Si", "Si", "Si", "Si", "Si", "Si", "Si", "C", "C", "C", "C", "C", "C", "C", "Si", "Si", "Si", "Si", "Si", "Si", "Si", "C", "C", "C", "C", "C", "C", "C", "Si", "Si", "Si", "Si", "Si", "Si", "Si", "C", "C", "C", "C", "C", "C", "C", "Si", "Si", "Si", "Si", "Si", "Si", "Si", "C", "C", "C", "C", "C", "C", "C", "Si", "Si", "Si", "Si", "Si", "Si", "Si", "C", "C", "C", "C", "C", "C", "C", "Si", "Si", "Si", "Si", "Si", "Si", "Si", "C", "C", "C", "C", "C", "C", "C", "Si", "Si", "Si", "Si", "Si", "Si", "Si", "Zr", "Zr", "Ge", "Ge", "Ge", "Ge", "Zr", "Zr", "Zr", "Zr", "Ge", "Ge", "Ge", "Ge", "Zr", "Zr", "Zr", "Zr", "Ge", "Ge", "Ge", "Ge", "Zr", "Zr", "Zr", "Zr", "Ge", "Ge", "Ge", "Ge", "Zr", "Zr", "Zr", "Zr", "Ge", "Ge"], "cartesian_positions_angstrom": [[-1.721, 6.437, -14.891], [-5.647, -0.503, -14.792], [-6.48, 3.382, -14.652], [-0.904, 2.413, -14.629], [-3.211, -0.982, -13.169], [-2.552, 3.247, -13.014], [-4.836, 4.429, -12.284], [-1.793, 5.95, -12.264], [-4.625, 1.235, -12.259], [-1.384, 0.852, -12.167], [-6.028, -1.844, -12.088], [-6.15, 0.022, -10.521], [-4.642, 2.71, -10.412], [-3.085, 0.102, -10.416], [-1.612, 7.93, -10.417], [-3.127, 5.293, -10.41], [-4.589, -2.678, -10.382], [-1.441, 2.608, -10.369], [-6.196, 1.799, -9.814], [-4.569, -0.861, -9.817], [-1.554, 4.397, -9.813], [-1.608, -0.901, -9.772], [-3.055, 1.837, -9.769], [-6.105, -3.616, -9.726], [-4.614, 4.44, -9.666], [-4.62, -0.876, -7.907], [-6.164, 1.77, -7.901], [-1.533, 4.439, -7.904], [-1.568, -0.89, -7.87], [-3.075, 1.799, -7.868], [-6.14, -3.575, -7.844], [-4.619, 4.438, -7.818], [-4.62, 0.898, -7.264], [-1.548, 6.215, -7.265], [-6.149, -1.778, -7.264], [-1.547, 0.888, -7.242], [-3.093, -1.766, -7.231], [-3.066, 3.556, -7.229], [-6.155, 3.532, -7.22], [-1.542, 0.888, -5.346], [-3.071, 3.556, -5.34], [-6.152, -1.774, -5.36], [-1.543, 6.214, -5.36], [-3.086, -1.772, -5.341], [-4.618, 0.89, -5.359], [-6.151, 3.543, -5.335], [-6.154, -3.552, -4.727], [-1.536, 4.442, -4.726], [-4.62, -0.884, -4.726], [-6.155, 1.771, -4.725], [-1.541, -0.888, -4.726], [-3.079, 1.776, -4.726], [-4.615, 4.44, -4.722], [-6.152, -3.552, -2.836], [-1.538, 4.44, -2.836], [-4.614, -0.888, -2.836], [-6.152, 1.776, -2.836], [-1.538, -0.888, -2.836], [-3.076, 1.776, -2.836], [-4.614, 4.44, -2.836], [-4.614, -2.664, -2.205], [-6.152, 0.0, -2.205], [-3.076, 0.0, -2.205], [-4.614, 2.664, -2.205], [0.0, 0.0, -2.205], [-1.538, 2.664, -2.205], [-3.076, 5.327, -2.205], [-4.614, -2.664, -0.312], [-6.152, 0.0, -0.312], [-3.076, 0.0, -0.312], [-4.614, 2.664, -0.312], [0.0, 0.0, -0.312], [-1.538, 2.664, -0.312], [-3.076, 5.327, -0.312], [-6.152, -3.552, 0.312], [-1.538, 4.44, 0.312], [-4.614, -0.888, 0.312], [-6.152, 1.776, 0.312], [-1.538, -0.888, 0.312], [-3.076, 1.776, 0.312], [-4.614, 4.44, 0.312], [-6.152, -3.552, 2.199], [-1.538, 4.44, 2.199], [-4.614, -0.888, 2.199], [-6.152, 1.776, 2.199], [-1.538, -0.888, 2.199], [-3.076, 1.776, 2.199], [-4.614, 4.44, 2.199], [-1.538, 0.888, 2.83], [-3.076, 3.552, 2.83], [-6.152, -1.776, 2.83], [-1.538, 6.215, 2.83], [-3.076, -1.776, 2.83], [-4.614, 0.888, 2.83], [-6.152, 3.552, 2.83], [-1.538, 0.879, 4.721], [-3.075, 3.55, 4.724], [-6.154, -1.776, 4.736], [-1.548, 6.211, 4.726], [-3.08, -1.77, 4.725], [-4.616, 0.889, 4.726], [-6.154, 3.55, 4.722], [-6.157, -3.56, 5.347], [-1.543, 4.438, 5.358], [-4.616, -0.882, 5.355], [-6.164, 1.77, 5.339], [-1.543, -0.892, 5.36], [-3.068, 1.77, 5.341], [-4.614, 4.445, 5.332], [-4.619, 4.447, 7.209], [-6.172, 1.765, 7.221], [-6.163, -3.569, 7.233], [-3.06, 1.77, 7.227], [-4.617, -0.882, 7.258], [-1.546, 4.44, 7.262], [-1.546, -0.896, 7.274], [-4.62, 2.658, 7.776], [-4.637, -2.678, 7.844], [-6.16, 0.002, 7.888], [-3.076, 0.01, 7.887], [-1.522, 2.664, 7.89], [-7.692, 2.657, 7.901], [-3.091, 5.313, 7.889], [-4.633, 2.663, 9.605], [-4.67, -2.689, 9.713], [-6.147, 0.003, 9.818], [-1.509, 2.678, 9.792], [-7.685, 2.638, 9.828], [-3.081, 0.026, 9.831], [-3.106, 5.31, 9.83], [-4.718, 4.382, 10.287], [-3.113, 1.899, 10.351], [-4.618, -0.938, 10.368], [-6.095, 1.795, 10.381], [-1.542, -0.904, 10.425], [-1.529, 4.435, 10.479], [-6.16, -3.578, 10.586], [-3.476, 4.827, 12.523], [-2.886, 0.534, 12.595], [-5.19, 2.306, 12.584], [-4.404, -1.711, 12.656], [-2.27, 7.073, 13.422], [-1.693, 2.929, 13.469], [-5.601, -3.889, 13.654], [-6.36, -0.016, 13.759], [-4.234, 2.449, 15.161], [-3.373, -1.505, 15.177], [-1.919, 0.871, 15.324], [-2.69, 4.808, 15.326], [-4.626, -3.819, 16.244], [-5.384, 0.164, 16.312], [-1.511, 7.125, 16.401], [-0.749, 3.142, 16.433], [-3.661, 4.652, 17.918], [-2.897, 0.682, 17.924], [-5.15, 2.316, 17.995], [-4.371, -1.693, 18.008], [-2.466, 6.966, 18.953], [-1.676, 2.977, 19.013], [-5.58, -4.009, 19.056], [-6.348, 0.005, 19.052], [-4.207, 2.485, 20.587], [-3.448, -1.521, 20.605], [-2.707, 4.829, 20.683], [-1.974, 0.85, 20.705], [-4.632, -3.825, 21.669], [-5.4, 0.199, 21.639], [-1.515, 7.166, 21.694], [-0.722, 3.136, 21.814], [-3.628, 4.661, 23.272], [-2.937, 0.652, 23.297], [-5.131, 2.313, 23.566], [-4.328, -1.801, 23.62]]}}], "notes_on_the_results": {"notes": ["the chemical potentials given are in the middle of the range that the two crystals allow; the search could add or remove atoms at those, as if from a reservoir, and the interface energy includes what that gained; had the two crystals been their only source, with pure elements left over, the same cells would give about 2.6 J/m², or less if those elements reacted in turn"]}, "run_times": ["structure search with the learned potential PET-MAD, 2 runs (173 to 199 atoms): 768 to 984 s each on 16 vCPUs (AMD EPYC).", "r²SCAN relaxation in our DFT code, 2 runs (173 to 199 atoms): 168 to 567 s each on 16 vCPUs (Intel Xeon).", "r²SCAN single point in our DFT code (199 atoms): 417 s on 16 vCPUs (AMD EPYC).", "r²SCAN single point in our DFT code (173 atoms): 267 s on 16 vCPUs (Intel Xeon)."]}